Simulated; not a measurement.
{"material": "amorphous Y₂O₃ on monolayer MoTe₂", "family": "amorphous insulators on monolayer channels", "design": {"channel": "MoTe2", "host": "Y", "guest": null, "share": 0.2, "nitrogen": 0}, "what": "one periodic stack of amorphous Y₂O₃ and monolayer MoTe₂, with two interfaces", "formula": "Mo12Y54H8O85Te24", "method": "A stack is periodic, with one perfect trigonal prismatic sheet of 12 formula units between the two faces of a film of the insulator. The film was melted and quenched alone by the learned potential PET-MAD, with every mass set to 25 u, and four hydrogens on each face, which extra anions balance (two H₂O in an oxide). Restraints kept it within 21 Å, the anions apart, and each hydrogen on an anion near its face. That potential, with D3's dispersion, laid the sheet on the film and set the stack's height. Then r²SCAN+rVV10 relaxed its atoms for up to about eight steps at Γ, and r²SCAN at one other k-point lined up the sheet and the film's middle by the potentials at their atoms. The insulator's edges are medians over 6 cells of the glass alone, which PET-MAD quenched and r²SCAN relaxed. They are from PBE0 with 1/ε∞ of exact exchange, in one snapshot of PET-MAD's zero-point and 300 K vibrations. The sheet is cut from the 2H crystal, as r²SCAN+rVV10 relaxes that. Its edges are the free sheet's in HSE06, each moved as spin–orbit coupling moves r²SCAN's. The code is our DFT code, but for the crystal, the spin–orbit shifts and the glass's ε∞, which are VASP's.", "check_against_measurements": {"summary": "This method failed its check, against 20 barriers for holes by photoemission on MoS₂ and WS₂ of one or more layers. A change of insulator was 1.31 eV off (root mean square), where 0.5 was allowed and predicting no change gives 1.28. The values were 1.0 eV off, and the worst, one each of TiO₂ and ZnO, 2.5 eV. Three changes of channel on silica were 0.95 eV off, against 0.57. Six conduction edges by internal photoemission were from 0.4 eV too low to 1.4 eV too high. These figures are from before hydrogen was tethered to the anions in the melt. The channel's gap, which the barrier for electrons subtracts, is unchecked, as are the density, the permittivity and the bonds.", "properties": {}}, "caveats": ["The barriers rest on the dipoles of the film's faces, which the potential and the assumed amount of hydrogen set, and the standard errors leave that out. The potential feels no long-range field, and nothing keeps a film unpolarised. So a stack's barriers are for the film's middle, between faces whose own can differ by 2 eV. An insulator that is grown on a sheet may meet it quite differently, and its screening of the sheet's gap isn't included.", "A stack has a gap if r²SCAN gives it over 0.3 eV at its one k-point. The others are averaged in, and the mean is unsound if they are the majority.", "By our own rule, a cell is partly crystallised if its cations' strongest Bragg peak is over half a perfect crystal's. Glassy ones have 0.15 to 0.4 of it, and some lie between.", "The hybrid's gaps of these glasses can miss those of real films by about 2 eV either way. Silica's is 9.9 eV against a measured 8.9 (Afanas'ev and Stesmans, 2000).", "The quick quench leaves defects in some films, such as molecules of water, or silicon with under four anions."], "this_stack": {"electron_barrier_ev": 2.271, "hole_barrier_ev": 1.819, "r2scan_gap_at_one_k_point_ev": 1.499}, "mean_of_all_stacks": {"electron_barrier_ev": 2.704, "hole_barrier_ev": 1.387, "percent_with_a_gap": 100.0}, "partly_crystallised": false, "strongest_bragg_peak_of_the_cations": 0.273, "closest_pair_across_without_hydrogen": {"atoms": "Te–O", "angstrom": 3.04}, "hydrogens_on_no_anion": 0, "oxygens_with_two_or_more_hydrogens": 0, "quench_ps": 13.8, "structure_from_learned_potential": {"lattice_angstrom": [[12.271, 0.0, 0.0], [-6.135, 10.627, 0.0], [0.0, 0.0, 25.928]], "sites_fractional": [["Mo", 0.1728, 0.6559, 0.0653], ["Te", 0.8456, 0.325, 0.9969], ["Te", 0.8407, 0.3232, 0.1356], ["Mo", 0.3367, 0.9869, 0.0654], ["Te", 0.0074, 0.6563, 0.9956], ["Te", 0.0068, 0.6566, 0.1347], ["Mo", 0.1736, 0.1552, 0.0651], ["Te", 0.8403, 0.8234, 0.9957], ["Te", 0.8401, 0.8228, 0.1334], ["Mo", 0.3408, 0.4895, 0.0647], ["Te", 0.0073, 0.1561, 0.9964], ["Te", 0.0077, 0.1552, 0.1352], ["Mo", 0.5065, 0.8215, 0.0653], ["Te", 0.1729, 0.4885, 0.9963], ["Te", 0.1751, 0.4903, 0.1348], ["Mo", 0.5027, 0.3206, 0.0636], ["Te", 0.1729, 0.9887, 0.9952], ["Te", 0.1724, 0.9884, 0.1349], ["Mo", 0.6722, 0.6564, 0.0641], ["Te", 0.3376, 0.3212, 0.9943], ["Te", 0.3398, 0.3234, 0.1336], ["Mo", 0.8411, 0.9904, 0.0653], ["Te", 0.5059, 0.6547, 0.9951], ["Te", 0.5068, 0.6551, 0.1346], ["Mo", 0.6756, 0.1577, 0.0649], ["Te", 0.3394, 0.8218, 0.9961], ["Te", 0.3394, 0.8213, 0.1347], ["Mo", 0.8427, 0.4894, 0.0648], ["Te", 0.5029, 0.1528, 0.9965], ["Te", 0.5066, 0.155, 0.1323], ["Mo", 0.0072, 0.8228, 0.0648], ["Te", 0.6732, 0.4872, 0.9948], ["Te", 0.673, 0.4882, 0.1305], ["Mo", 0.0079, 0.3223, 0.0664], ["Te", 0.6739, 0.9892, 0.996], ["Te", 0.6735, 0.9897, 0.134], ["Y", 0.082, 0.9619, 0.7948], ["O", 0.0058, 0.7731, 0.7516], ["O", 0.9708, 0.5525, 0.2628], ["O", 0.4665, 0.0293, 0.5858], ["O", 0.3237, 0.7448, 0.3777], ["Y", 0.2428, 0.6706, 0.6159], ["Y", 0.8023, 0.8804, 0.5075], ["Y", 0.5473, 0.5761, 0.4444], ["Y", 0.7274, 0.8048, 0.7479], ["Y", 0.0436, 0.3656, 0.6657], ["Y", 0.7328, 0.8799, 0.3767], ["O", 0.1911, 0.3199, 0.3929], ["O", 0.6415, 0.3501, 0.5962], ["Y", 0.3566, 0.4212, 0.5719], ["O", 0.7462, 0.2941, 0.3747], ["O", 0.4688, 0.9174, 0.2566], ["O", 0.1987, 0.9275, 0.8471], ["Y", 0.1365, 0.7044, 0.7278], ["O", 0.36, 0.5754, 0.4601], ["O", 0.6842, 0.9413, 0.454], ["Y", 0.3561, 0.0433, 0.4011], ["O", 0.3837, 0.354, 0.7303], ["O", 0.5764, 0.8115, 0.8705], ["O", 0.719, 0.6689, 0.8035], ["O", 0.978, 0.8498, 0.2694], ["Y", 0.9333, 0.4019, 0.4193], ["O", 0.1398, 0.3171, 0.7286], ["O", 0.866, 0.1851, 0.2775], ["Y", 0.8513, 0.3525, 0.2981], ["O", 0.7439, 0.2577, 0.4923], ["O", 0.3662, 0.5779, 0.3071], ["O", 0.5092, 0.6846, 0.7534], ["O", 0.6337, 0.7722, 0.5527], ["O", 0.145, 0.7824, 0.6512], ["O", 0.7526, 0.4083, 0.8078], ["O", 0.6688, 0.8506, 0.6668], ["Y", 0.3274, 0.2801, 0.3336], ["O", 0.7256, 0.0769, 0.5977], ["O", 0.3906, 0.1621, 0.8375], ["O", 0.2157, 0.8704, 0.4512], ["Y", 0.4197, 0.0551, 0.2787], ["O", 0.8846, 0.673, 0.6062], ["O", 0.6491, 0.1696, 0.9016], ["Y", 0.6124, 0.3367, 0.5107], ["Y", 0.0845, 0.9795, 0.3374], ["O", 0.3376, 0.8713, 0.7411], ["Y", 0.464, 0.8006, 0.4448], ["O", 0.2389, 0.08, 0.7499], ["O", 0.2559, 0.9354, 0.3328], ["Y", 0.0097, 0.2099, 0.3329], ["Y", 0.3157, 0.2924, 0.8139], ["O", 0.6803, 0.9455, 0.7742], ["O", 0.6908, 0.388, 0.7004], ["Y", 0.0397, 0.1894, 0.4518], ["Y", 0.4159, 0.0704, 0.7555], ["Y", 0.8354, 0.486, 0.6371], ["Y", 0.6775, 0.0288, 0.2677], ["O", 0.0387, 0.1947, 0.6296], ["O", 0.4843, 0.9926, 0.4431], ["Y", 0.0954, 0.0932, 0.5747], ["O", 0.4798, 0.427, 0.5093], ["O", 0.4898, 0.4123, 0.2883], ["O", 0.4232, 0.8082, 0.6424], ["O", 0.774, 0.6865, 0.6956], ["Y", 0.5678, 0.6111, 0.3051], ["Y", 0.3346, 0.2758, 0.4573], ["O", 0.8924, 0.9118, 0.6076], ["Y", 0.9704, 0.1672, 0.7746], ["Y", 0.6652, 0.0344, 0.8431], ["Y", 0.8749, 0.6497, 0.3024], ["O", 0.6941, 0.482, 0.4517], ["O", 0.933, 0.9824, 0.7319], ["Y", 0.1868, 0.541, 0.5047], ["Y", 0.5308, 0.6084, 0.8348], ["Y", 0.6864, 0.1147, 0.4205], ["O", 0.7097, 0.6166, 0.2443], ["O", 0.3122, 0.265, 0.6211], ["O", 0.3923, 0.8013, 0.5254], ["O", 0.3319, 0.4803, 0.8128], ["Y", 0.616, 0.1682, 0.6334], ["Y", 0.0427, 0.7696, 0.5494], ["O", 0.5047, 0.4173, 0.8517], ["O", 0.7345, 0.4398, 0.294], ["O", 0.5994, 0.0798, 0.7064], ["Y", 0.2921, 0.9857, 0.6351], ["O", 0.6307, 0.9885, 0.3503], ["O", 0.437, 0.1534, 0.6754], ["Y", 0.509, 0.3609, 0.6655], ["O", 0.5853, 0.1414, 0.8042], ["O", 0.201, 0.5721, 0.6934], ["Y", 0.5871, 0.3537, 0.2403], ["Y", 0.5521, 0.886, 0.5805], ["O", 0.0349, 0.4044, 0.3435], ["O", 0.4596, 0.4096, 0.396], ["Y", 0.1391, 0.7374, 0.3896], ["Y", 0.8707, 0.2334, 0.544], ["O", 0.9183, 0.5593, 0.3826], ["O", 0.5157, 0.5257, 0.6278], ["Y", 0.3327, 0.5108, 0.7327], ["O", 0.147, 0.1651, 0.2969], ["O", 0.9288, 0.7965, 0.4971], ["Y", 0.8425, 0.039, 0.655], ["O", 0.5354, 0.7131, 0.3836], ["O", 0.9365, 0.0847, 0.5207], ["Y", 0.3619, 0.9708, 0.5117], ["Y", 0.6919, 0.706, 0.6205], ["O", 0.948, 0.5329, 0.71], ["O", 0.1068, 0.1445, 0.8213], ["O", 0.4359, 0.1761, 0.478], ["Y", 0.2021, 0.1914, 0.6915], ["O", 0.6253, 0.1905, 0.2576], ["Y", 0.8055, 0.5718, 0.7587], ["O", 0.2327, 0.1228, 0.3989], ["Y", 0.8511, 0.6742, 0.4278], ["O", 0.1158, 0.6438, 0.5498], ["Y", 0.4521, 0.783, 0.315], ["O", 0.3745, 0.1803, 0.2355], ["O", 0.6504, 0.8244, 0.2901], ["O", 0.9898, 0.7903, 0.3678], ["Y", 0.9734, 0.8288, 0.6693], ["O", 0.125, 0.5695, 0.4302], ["O", 0.7123, 0.6142, 0.3567], ["O", 0.9458, 0.0223, 0.3754], ["O", 0.8818, 0.2157, 0.7068], ["O", 0.7296, 0.7524, 0.4422], ["O", 0.2024, 0.9645, 0.5588], ["O", 0.8376, 0.1928, 0.8173], ["O", 0.9003, 0.3602, 0.6096], ["O", 0.8956, 0.2004, 0.4093], ["O", 0.0265, 0.3518, 0.4908], ["O", 0.1325, 0.0145, 0.6493], ["O", 0.4653, 0.1967, 0.3445], ["O", 0.2327, 0.4992, 0.5864], ["Y", 0.5954, 0.2979, 0.8569], ["O", 0.2007, 0.2474, 0.5164], ["Y", 0.5165, 0.8698, 0.7182], ["Y", 0.7525, 0.2606, 0.7554], ["Y", 0.2454, 0.5202, 0.3771], ["Y", 0.6379, 0.3963, 0.3696], ["H", 0.2957, 0.1796, 0.2328], ["H", 0.7316, 0.6843, 0.2204], ["H", 0.0573, 0.5832, 0.254], ["H", 0.9645, 0.8769, 0.2365], ["H", 0.7141, 0.2037, 0.9274], ["H", 0.1919, 0.8761, 0.8761], ["H", 0.3261, 0.0771, 0.8495], ["H", 0.5509, 0.8007, 0.9063]]}, "structure_after_r2scan": {"lattice_angstrom": [[12.271, 0.0, 0.0], [-6.135, 10.627, 0.0], [0.0, 0.0, 25.928]], "sites_fractional": [["Mo", 0.166, 0.6603, 0.0666], ["Te", 0.8397, 0.3314, 0.999], ["Te", 0.8342, 0.3281, 0.1365], ["Mo", 0.331, 0.9927, 0.0657], ["Te", 0.0004, 0.6606, 0.9966], ["Te", 0.0003, 0.6629, 0.1361], ["Mo", 0.1668, 0.1605, 0.066], ["Te", 0.8324, 0.8273, 0.9964], ["Te", 0.8346, 0.8288, 0.1349], ["Mo", 0.3335, 0.4946, 0.0667], ["Te", 0.0009, 0.1622, 0.9969], ["Te", 0.0015, 0.1599, 0.1366], ["Mo", 0.5, 0.8276, 0.0667], ["Te", 0.1673, 0.4941, 0.9974], ["Te", 0.1683, 0.4957, 0.1371], ["Mo", 0.4979, 0.3277, 0.0651], ["Te", 0.1662, 0.9945, 0.9958], ["Te", 0.1649, 0.9923, 0.1352], ["Mo", 0.6668, 0.6605, 0.0667], ["Te", 0.3318, 0.3279, 0.9961], ["Te", 0.3327, 0.3274, 0.1357], ["Mo", 0.8347, 0.9952, 0.066], ["Te", 0.5001, 0.66, 0.9978], ["Te", 0.5006, 0.6612, 0.1366], ["Mo", 0.6694, 0.1623, 0.0653], ["Te", 0.3327, 0.8262, 0.9969], ["Te", 0.3322, 0.8275, 0.1359], ["Mo", 0.8348, 0.4956, 0.0669], ["Te", 0.4988, 0.1602, 0.9966], ["Te", 0.5016, 0.1608, 0.1323], ["Mo", 0.9996, 0.8273, 0.0652], ["Te", 0.6677, 0.4941, 0.9967], ["Te", 0.6652, 0.4918, 0.1354], ["Mo", 0.0032, 0.3282, 0.0678], ["Te", 0.6674, 0.9945, 0.9969], ["Te", 0.6681, 0.9957, 0.1352], ["Y", 0.0817, 0.9653, 0.7974], ["O", 0.0079, 0.7772, 0.7542], ["O", 0.9857, 0.5592, 0.2645], ["O", 0.4734, 0.0369, 0.583], ["O", 0.3304, 0.7373, 0.381], ["Y", 0.2397, 0.6664, 0.6159], ["Y", 0.806, 0.8788, 0.5078], ["Y", 0.5536, 0.5724, 0.4425], ["Y", 0.7228, 0.8081, 0.7487], ["Y", 0.0484, 0.3608, 0.6639], ["Y", 0.7358, 0.8691, 0.3762], ["O", 0.196, 0.314, 0.3945], ["O", 0.6439, 0.3519, 0.5931], ["Y", 0.359, 0.4226, 0.5676], ["O", 0.7423, 0.2792, 0.3737], ["O", 0.4636, 0.8948, 0.2569], ["O", 0.1936, 0.9281, 0.8501], ["Y", 0.1333, 0.7024, 0.7275], ["O", 0.3591, 0.5686, 0.4622], ["O", 0.6907, 0.9356, 0.4547], ["Y", 0.3813, 0.0548, 0.3946], ["O", 0.3896, 0.358, 0.728], ["O", 0.5739, 0.8135, 0.8697], ["O", 0.7199, 0.678, 0.8058], ["O", 0.9913, 0.8528, 0.2713], ["Y", 0.9288, 0.3957, 0.4218], ["O", 0.1431, 0.3132, 0.7284], ["O", 0.8648, 0.1863, 0.2809], ["Y", 0.8678, 0.3637, 0.3015], ["O", 0.7552, 0.2615, 0.49], ["O", 0.3664, 0.5647, 0.3119], ["O", 0.5068, 0.6867, 0.7532], ["O", 0.6369, 0.7767, 0.5537], ["O", 0.1366, 0.7744, 0.6504], ["O", 0.7444, 0.4087, 0.8037], ["O", 0.6636, 0.8523, 0.6663], ["Y", 0.3304, 0.2845, 0.3296], ["O", 0.7282, 0.0801, 0.598], ["O", 0.3885, 0.1647, 0.8414], ["O", 0.2327, 0.8888, 0.4442], ["Y", 0.3984, 0.023, 0.2702], ["O", 0.8747, 0.67, 0.609], ["O", 0.6624, 0.1865, 0.9023], ["Y", 0.6152, 0.3343, 0.5092], ["Y", 0.0918, 0.9781, 0.3411], ["O", 0.3307, 0.8761, 0.7386], ["Y", 0.4714, 0.798, 0.4467], ["O", 0.2414, 0.094, 0.7555], ["O", 0.2624, 0.926, 0.3324], ["Y", 0.0095, 0.2035, 0.3342], ["Y", 0.3112, 0.2896, 0.812], ["O", 0.6755, 0.9499, 0.7739], ["O", 0.6837, 0.3559, 0.6932], ["Y", 0.0447, 0.1917, 0.4545], ["Y", 0.4139, 0.0747, 0.7549], ["Y", 0.8351, 0.4833, 0.6374], ["Y", 0.6751, 0.0253, 0.2705], ["O", 0.0417, 0.1908, 0.63], ["O", 0.4926, 0.9903, 0.4428], ["Y", 0.1032, 0.0925, 0.5751], ["O", 0.4824, 0.4216, 0.5061], ["O", 0.4766, 0.4082, 0.2759], ["O", 0.4139, 0.8201, 0.6417], ["O", 0.7699, 0.6868, 0.6985], ["Y", 0.5705, 0.5994, 0.3038], ["Y", 0.3388, 0.2745, 0.453], ["O", 0.8949, 0.9101, 0.6095], ["Y", 0.9703, 0.1681, 0.7744], ["Y", 0.6634, 0.038, 0.8433], ["Y", 0.8786, 0.6488, 0.3008], ["O", 0.7025, 0.4829, 0.4523], ["O", 0.9315, 0.9812, 0.7322], ["Y", 0.1876, 0.5457, 0.5045], ["Y", 0.5267, 0.6084, 0.8344], ["Y", 0.694, 0.1074, 0.4211], ["O", 0.7278, 0.6415, 0.2453], ["O", 0.3126, 0.2678, 0.6181], ["O", 0.3908, 0.7997, 0.5257], ["O", 0.3296, 0.479, 0.8108], ["Y", 0.6203, 0.1739, 0.6338], ["Y", 0.0385, 0.767, 0.5558], ["O", 0.5037, 0.4201, 0.8502], ["O", 0.7332, 0.4327, 0.2889], ["O", 0.5905, 0.0773, 0.706], ["Y", 0.2987, 0.9747, 0.6345], ["O", 0.6314, 0.9778, 0.3522], ["O", 0.4244, 0.1499, 0.6747], ["Y", 0.5082, 0.3584, 0.6616], ["O", 0.5816, 0.1411, 0.8045], ["O", 0.1977, 0.5691, 0.6933], ["Y", 0.5673, 0.3139, 0.2467], ["Y", 0.5523, 0.8898, 0.5815], ["O", 0.0408, 0.4022, 0.3462], ["O", 0.4714, 0.4084, 0.3913], ["Y", 0.157, 0.7477, 0.3884], ["Y", 0.8747, 0.2338, 0.5447], ["O", 0.8901, 0.5307, 0.3755], ["O", 0.516, 0.525, 0.625], ["Y", 0.3343, 0.509, 0.7311], ["O", 0.1458, 0.1579, 0.2972], ["O", 0.9353, 0.7947, 0.4982], ["Y", 0.8435, 0.0386, 0.6546], ["O", 0.5403, 0.7078, 0.3861], ["O", 0.9402, 0.0842, 0.5226], ["Y", 0.3642, 0.9733, 0.5088], ["Y", 0.6926, 0.7055, 0.6209], ["O", 0.9396, 0.5403, 0.7115], ["O", 0.1012, 0.1444, 0.8238], ["O", 0.445, 0.1773, 0.4717], ["Y", 0.2091, 0.1904, 0.69], ["O", 0.6036, 0.1546, 0.2527], ["Y", 0.8113, 0.5861, 0.7623], ["O", 0.2511, 0.125, 0.3929], ["Y", 0.8592, 0.6723, 0.4283], ["O", 0.1117, 0.6425, 0.5513], ["Y", 0.4563, 0.7712, 0.3172], ["O", 0.3497, 0.1492, 0.2266], ["O", 0.6511, 0.8134, 0.2916], ["O", 0.9974, 0.7813, 0.368], ["Y", 0.9725, 0.8312, 0.672], ["O", 0.1172, 0.5714, 0.4312], ["O", 0.7177, 0.6144, 0.3567], ["O", 0.9495, 0.0167, 0.377], ["O", 0.8823, 0.215, 0.7059], ["O", 0.7371, 0.7478, 0.4428], ["O", 0.2054, 0.9602, 0.5589], ["O", 0.8366, 0.1936, 0.8171], ["O", 0.9068, 0.3628, 0.6097], ["O", 0.9023, 0.2, 0.4099], ["O", 0.0322, 0.3527, 0.4913], ["O", 0.1394, 0.0101, 0.6506], ["O", 0.4694, 0.1999, 0.3287], ["O", 0.2314, 0.4964, 0.586], ["Y", 0.5931, 0.3002, 0.8557], ["O", 0.206, 0.241, 0.5143], ["Y", 0.5116, 0.8716, 0.7179], ["Y", 0.7483, 0.2585, 0.7535], ["Y", 0.2437, 0.5141, 0.3798], ["Y", 0.6584, 0.4015, 0.3703], ["H", 0.2749, 0.1531, 0.2357], ["H", 0.7479, 0.7235, 0.2331], ["H", 0.0727, 0.5932, 0.2555], ["H", 0.9804, 0.885, 0.2391], ["H", 0.748, 0.2326, 0.9143], ["H", 0.1997, 0.8725, 0.8744], ["H", 0.3239, 0.0794, 0.8523], ["H", 0.5527, 0.8037, 0.9059]]}, "definitions": "The barrier for holes is the channel's valence edge less the insulator's, and that for electrons is the insulator's conduction edge less the channel's. By our own rule, the glass's valence edge passes over one filled level for every 20 anions, which in oxides usually puts it 0.2 to 0.7 eV under the highest, and with nitrogen can put it further. Its conduction edge passes over up to as many empty levels that are spread over fewer than ten atoms.", "run_times": ["r²SCAN and HSE06 on the channel in our DFT code, 2 runs (3 to 12 atoms): 17 to 235 s each on 16 vCPUs (AMD EPYC, Intel Xeon).", "melt, quench and vibrations of the glass with PET-MAD, 6 runs (100 atoms): 794 to 1,457 s each on 4 vCPUs (AMD EPYC, Intel Xeon).", "r²SCAN relaxation of the glass in our DFT code, 6 runs (100 atoms): 71 to 793 s each on 16 vCPUs (AMD EPYC, Intel Xeon).", "levels of the glass in our DFT code, once with HSE06 and twice with dielectric-dependent PBE0, 6 runs (100 atoms): 268 to 374 s each on 16 vCPUs (AMD EPYC, Intel Xeon).", "melt and quench of the film with PET-MAD, 16 runs (147 atoms): 976 to 3,776 s each on 4 vCPUs (AMD EPYC, Intel Xeon).", "relaxation of the sheet on the film with PET-MAD and D3, 16 runs (183 atoms): 474 to 769 s each on 4 vCPUs (AMD EPYC).", "r²SCAN+rVV10 relaxation of the stack in our DFT code, 15 runs (183 atoms): 103 to 216 s each on 16 vCPUs (AMD EPYC, Intel Xeon).", "r²SCAN+rVV10 relaxation of the stack in our DFT code, with no result as it stopped with an error, 2 runs: 3,392 to 3,500 s each on 16 vCPUs (AMD EPYC)."]}